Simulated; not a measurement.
{"formula": "Tl2UGeSe4", "space_group": "P2/m", "property": "magnetic ground state among collinear orders", "method": {"name": "r²SCAN+rVV10", "program": "dft", "known_error": "On compounds of Ce, Yb and the actinides in our tests, it told rightly whether a magnet has a net moment or is an antiferromagnet in 29 of 41, and gave moments to 30 of 43 that have no magnetic order. Its competing phases and elements may have used any of our builds. Put on one zero, their energies agreed within 0.13 meV per atom in nine of ten, but about one magnetic run in fifty ended in another state."}, "notes": ["The moments are spins alone, and a site's is that within a sphere whose radius is about 0.4 of its atom's shortest bond.", "A label such as Se1 counts that element's sites, in the structure's order.", "The values with spin–orbit coupling rest on a further run, with no atom moved and the spins started along c. All the others leave it out. A small change in an actinide's spin doesn't show that the coupling matters little.", "A partly filled 5f shell has several states in r²SCAN, and a calculation can end in one that is up to 0.1 eV per atom above the lowest, with another gap and another ranking of the magnetic orders.", "The moments on uranium are the spins alone, without the orbital moment, which opposes the spin and is usually as large or larger. The real moments on uranium, and their order, may be quite different, or they may vanish.", "r²SCAN puts the filled 5f levels of uranium too high and the empty ones too low, so the real gap may be much wider than r²SCAN's.", "The ground state's two gaps alone don't show whether spin–orbit coupling has inverted the bands.", "With spin–orbit coupling a gap in r²SCAN+rVV10 is usually too narrow, unless the bands are inverted, so it needn't be nearer the real one than the gap without."], "caution": "Some of these results are doubtful; see the notes after them.", "values": {"magnetic_order": "antiferromagnetic", "kind_of_order_is_decided_in_this_method": true, "net_moment_μB_per_formula_unit": 0.0, "site_moments_μB": {"U": [2.0, -2.0], "Se1": [0.04, -0.04], "Se2": [0.05, -0.05]}, "with_spin_orbit": {"sizes_of_spin_moments_μB": {"U": 1.87}}, "without_it_on_the_same_k_points": {"sizes_of_spin_moments_μB": {"U": 2.0}}, "list_of_orders": [{"order": "the ground state's order (spins opposed in none of the U–U pairs at 4.18 Å, all at 7.15 Å and none at 7.89 Å)", "energy_meV_per_magnetic_atom": -2.1}, {"order": "spins opposed in none of the U–U pairs at 4.18 Å, none at 7.15 Å and all at 7.89 Å", "energy_meV_per_magnetic_atom": -2.1}, {"order": "spins opposed in none of the U–U pairs at 4.18 Å, all at 7.15 Å and all at 7.89 Å", "energy_meV_per_magnetic_atom": -1.1}, {"order": "parallel spins", "energy_meV_per_magnetic_atom": 0}, {"order": "spins opposed in all of the U–U pairs at 4.18 Å, none at 7.15 Å and all at 7.89 Å", "energy_meV_per_magnetic_atom": 11.6}]}, "structure": {"cell": {"a": 7.151, "b": 4.177, "c": 7.892, "beta": 107.31}, "sites": [["Tl", "1a", 0, 0, 0], ["Tl", "1e", 0.5, 0.5, 0], ["U", "1f", 0, 0.5, 0.5], ["Ge", "1g", 0.5, 0, 0.5], ["Se", "2m", 0.2361, 0, 0.7046], ["Se", "2n", 0.2619, 0.5, 0.2995]], "relaxed_in": "r²SCAN+rVV10", "starting_structure": "a calculated one from the Alexandria database"}, "ground_state": {"method": "r²SCAN+rVV10", "program": "dft", "energy_above_hull_meV_per_atom": 27}, "notes_on_the_results": {"notes": ["By their coarse meshes of k-points, the list's energies can be several meV off.", "Spins are parallel out to 4.18 Å, and opposed in all of the U–U pairs at 7.15 Å and in none at 7.89 Å. The spins form alternating (100) layers, 6.8 Å apart.", "This is the lowest state found from ten collinear starts. The list's distances and energies, per U, are from rougher runs with fewer k-points, on the structure relaxed from parallel spins. With the full k-points, and relaxed only where that promised a gain, this state lies 2.1 meV per U below parallel spins. Relaxing this order promised next to no gain, so its structure is the one to which the parallel start relaxed. The list leaves out further states, from +6.2 up."]}}